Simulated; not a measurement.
{"formula": "Li4FePtO6", "space_group": "C2", "property": "magnetic moments under pressure", "method": {"name": "r²SCAN+U (U = 2.5 eV on Fe), from cells of slightly less and more volume with the shape and atoms relaxed, at 0 K", "program": "dft", "known_error": "In our tests of r²SCAN on three strongly magnetic metals, the net moment's fall with pressure was within 12% of the measured one in two of them, but three times too small in YFe₂, and in 29 crystals whose d ln m/d ln V was 1 or more, another meta-GGA found no magnetic order in half, and typically differed by a factor of two in the rest."}, "notes": ["The values leave out spin–orbit coupling.", "The remaining notes are on the crystal's structure and ground state.", "r²SCAN+U can choose the wrong magnetic order, or give one to a crystal that really has none."], "caution": "Some of these results are doubtful; see the notes after them.", "values": {"log_moment_slope_with_log_volume": 0.32, "hydrostatic_bulk_modulus_GPa": 108}, "structure": {"cell": {"a": 5.093, "b": 8.829, "c": 5.061, "beta": 109.78}, "sites": [["Li", "2a", 0, 0, 0], ["Li", "2a", 0, 0.322, 0], ["Li", "2a", 0, 0.6632, 0], ["Li", "2b", 0, 0.1615, 0.5], ["Fe", "2b", 0, 0.4931, 0.5], ["Pt", "2b", 0, 0.8274, 0.5], ["O", "4c", 0.2299, 0.6606, 0.7349], ["O", "4c", 0.2453, 0.487, 0.2698], ["O", "4c", 0.2478, 0.8356, 0.2646]], "relaxed_in": "r²SCAN+U (U = 2.5 eV on Fe)", "starting_structure": "a calculated one from the Open Quantum Materials Database"}, "ground_state": {"method": "r²SCAN+U", "program": "dft", "energy_above_hull_meV_per_atom": 5, "magnetic_order": "ferromagnetic"}, "notes_on_the_results": {"notes": ["With 2% less and more volume (steps of 0.02 in ln V), and the shape and atoms relaxed, in the same magnetic order, the pressure changes by +2.27 and −2.07 GPa, which is a bulk modulus of 108 GPa. Each 1% of volume changes a by 0.31%, b by 0.28% and c by 0.41%, and the angles too.", "The integral of the spin density's size, which is 0.39 μB per atom, changes by −0.64% when squeezed and by +0.63% when stretched, so d ln m/d ln V is 0.32. The net moment doesn't change.", "Its elastic constants didn't settle whether the structure is mechanically stable, and these results are for it with its symmetry kept.", "The remaining notes are on the crystal's structure and ground state.", "The ground state's Fermi level lies about 0.3 eV below a gap of about 1.8 eV, with 1 hole between them for every 12 atoms.", "The crystal comes out as a metal with its U, which suits insulators: a U favours moments, and an order of charges or orbitals that would open a gap can be missed."]}, "run_times": {"this_property": ["r²SCAN+U relaxation in a fixed cell, 7 runs (12 atoms, 864 k-points, spin-polarised): from 53 s (6 steps) to 3.8 min (7 steps) on 16 vCPUs, summing to 15 min."]}}